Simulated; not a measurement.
{"formula": "YBiO2S", "space_group": "P3m1", "property": "Bader charges", "method": {"name": "r²SCAN, with Bader's analysis of the density", "program": "our DFT code", "known_error": "In our tests on over 100 crystals, our DFT code's and VASP's mean charges of an element differed by 0.01 e in the median, and by about 0.3 e at most, in perchlorates, where our DFT code's match a calculation with all the electrons."}, "notes": ["Sites are numbered by element in the order of the structure's list, and are given only where an element's atoms differ by 0.05 e or more.", "A Bader charge is not an oxidation state: in a salt it's usually smaller, and in an alloy it also counts how the atoms share the space.", "Our own script averages the atoms' charges, and gives any maximum of the density on a bond between two like atoms of a non-metal or metalloid to those atoms.", "The values leave out spin–orbit coupling.", "The remaining notes are on the crystal's structure and ground state.", "Without spin–orbit coupling, the gap in r²SCAN of a compound of Pb, Bi or Po can be far wider than the real one, as it is in PbTe and Bi₂Te₃.", "With spin–orbit coupling a gap in r²SCAN is usually too narrow, so it needn't be nearer the real one than the gap without."], "values": {"mean_charges_e": {"Y": 2.17, "Bi": 1.82, "O": -1.35, "S": -1.28}, "charges_of_unlike_sites_e": {"O1": -1.3, "O2": -1.4}, "mean_basin_volumes_Å3": {"Y": 13.3, "Bi": 18.5, "O": 14.3, "S": 26.9}}, "structure": {"cell": {"a": 3.868, "c": 6.74}, "sites": [["Y", "1a", 0, 0, 0], ["Bi", "1b", "1/3", "2/3", 0.4373], ["O", "1a", 0, 0, 0.3376], ["O", "1b", "1/3", "2/3", 0.0901], ["S", "1c", "2/3", "1/3", 0.733]], "relaxed_in": "r²SCAN", "starting_structure": "a calculated one from the Open Quantum Materials Database"}, "ground_state": {"method": "r²SCAN", "program": "our DFT code", "energy_above_hull_meV_per_atom": 61, "magnetic_order": "none"}, "run_times": {"this_property": ["Our DFT code, r²SCAN single point with Bader charges (5 atoms, 450 k-points): 9 s on 4 vCPUs (AMD EPYC)."]}}